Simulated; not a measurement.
{"title": "Nb dissolved in IrSi", "series": ["Guests in IrSi, between the sites", "Guests in IrSi, on the Ir site", "Guests in IrSi, on the Si site", "Nb in silicides, between the sites", "Nb in silicides, on a metal's site", "Nb in silicides, on a non-metal's site"], "method": "Plane-wave PAW DFT in our DFT code, in a neutral periodic cell of the ideal crystal, of fixed size, at 0 K, with no zero-point energy or spin–orbit coupling. The learned potential PET-OMat-S 1.0 proposed starting structures, and gives none of the values. r²SCAN relaxed them with quicker settings: a 2×2×2 k-mesh, a smearing of 0.2 eV, coarser grids, larger cores for a host's late metals, and plane waves that fade out around 390 eV. r²SCAN's energies are single points at those structures, on a 6×6×5 mesh (interpolated from a coarser one) with that cutoff at 570 eV and a search for lower electronic and magnetic states, and are extrapolated from a smearing of 0.1 eV to none. PBEsol, RPBE and optB86b-vdW gave single points on the coarse mesh, with spin only where r²SCAN has moments and with those structures stretched to each one's own lattice, and take r²SCAN's correction for the mesh.", "definitions": "A solution energy is that of putting one guest atom in the crystal, and is positive where that costs energy. The guest comes from body-centred cubic Nb. A removed host atom goes to a reservoir at either of two limits. Each is where the host meets that pure element (face-centred cubic Ir; diamond-cubic Si) or, if that comes first, where the other element's vacancies cost nothing. Each method has its own limits, which are named as in r²SCAN. These are outer bounds, which ignore antisites, the host's other compounds and any that the guest would form. A relaxation volume is by how much the defect would swell the crystal at a fixed shape (which the bulk modulus also assumes), from the cell's pressure. The strain energy is roughly what that swelling would take off the solution energy, and hasn't been taken off. A route's highest saddle includes the making of any vacancy, and so is its activation energy in equilibrium, along its easiest direction. Routes and sites that aren't listed aren't compared, and may be lower.", "known_errors": "These solution energies haven't been checked against measurements. Interstitials' barriers in compounds haven't been checked against measurements. In compounds, activation energies were on average 51% off the measured ones, and 9 of 10 were too high. That misses our mark for the values. In tests, a final mesh 1.6 times as dense moved 9 solution energies by 0.03 eV on average (0.9% of their size, and 0.06 eV at most). Cells of twice the size moved 15 solution energies by 0.05 eV on average (1.4% of their size, and 0.19 eV at most). VASP in our DFT code's place moved 9 solution energies by 0.01 eV on average (0.3% of their size, and 0.03 eV at most).", "doubts": ["Some of these results are doubtful; see the notes after them."], "host": {"name": "IrSi", "structure": "MnP type", "space_group": "Pnma (62)", "r²SCAN lattice constants, Å": [5.54, 3.259, 6.265], "r²SCAN bulk modulus, GPa": 242, "supercell": "96 sites, at least 11.61 Å from their images", "formation energy, eV per atom": {"r²SCAN": -0.73, "PBEsol": -0.73, "RPBE": -0.66, "optB86b-vdW": -0.65}, "r²SCAN mean Bader charges, e": {"Ir": -1.32, "Si": 1.32}, "r²SCAN chemical potentials, in eV from the pure elements'": {"Ir-rich": {"Ir": 0.0, "Si": -1.46}, "Si-rich": {"Ir": -1.46, "Si": 0.0}}}, "sites": {"on the Ir site": {"solution energy, eV": {"against pure Ir": {"r²SCAN": 0.85, "PBEsol": 0.84, "RPBE": 0.74, "optB86b-vdW": 0.72}, "Ir-rich": {"r²SCAN": 0.85, "PBEsol": 0.84, "RPBE": 0.74, "optB86b-vdW": 0.72}, "Si-rich": {"r²SCAN": -0.61, "PBEsol": -0.61, "RPBE": -0.58, "optB86b-vdW": -0.58}}, "agreement": "r²SCAN, PBEsol, RPBE and optB86b-vdW put its value against pure Ir from 0.72 to 0.85 eV, a spread of 15% of r²SCAN's value.", "in r²SCAN": {"guest's nearest atoms' distances, Å": {"Si": [2.56, 2.56, 2.63, 2.64, 2.67, 2.67], "Ir": [2.7, 2.81, 2.81, 2.82, 3.17, 3.17]}, "guest's Bader charge, e": 1.31, "guest's Bader volume, Å³": 12.5, "guest's moment, μB": 0.0, "relaxation volume, Å³": 5.4, "those distances in the perfect crystal, Å": {"Si": [2.4, 2.4, 2.44, 2.46, 2.56, 2.56], "Ir": [2.83, 2.83, 3.04, 3.04]}, "guest's distance from the site, Å": 0.15, "largest move of a host atom, Å": 0.28, "strain energy of the fixed cell, eV": 0.02, "atoms around the guest (x y z from it, Å)": "Si -1.04 1.62 1.69; Si -1.04 -1.62 1.69; Si 0.90 0.00 2.47; Si -1.99 0.00 -1.74; Si 1.85 1.75 -0.77; Si 1.86 -1.75 -0.77; Ir 2.62 0.00 0.64; Ir -0.04 1.51 -2.37; Ir -0.04 -1.51 -2.37; Ir -2.75 0.00 0.63; Ir 0.01 -3.16 0.16; Ir 0.01 3.16 0.15"}}, "on the Si site": {"solution energy, eV": {"against pure Si": {"r²SCAN": 1.4, "PBEsol": 1.73, "RPBE": 1.33, "optB86b-vdW": 1.33}, "Ir-rich": {"r²SCAN": -0.06, "PBEsol": 0.27, "RPBE": 0.0, "optB86b-vdW": 0.03}, "Si-rich": {"r²SCAN": 1.4, "PBEsol": 1.73, "RPBE": 1.33, "optB86b-vdW": 1.33}}, "agreement": "r²SCAN, PBEsol, RPBE and optB86b-vdW put its value against pure Si from 1.33 to 1.73 eV, a spread of 29% of r²SCAN's value.", "in r²SCAN": {"guest's nearest atoms' distances, Å": {"Ir": [2.49, 2.49, 2.59, 2.64, 2.64, 2.66], "Si": [2.85, 2.86]}, "guest's Bader charge, e": 1.62, "guest's Bader volume, Å³": 11.8, "guest's moment, μB": 0.0, "relaxation volume, Å³": 7.8, "those distances in the perfect crystal, Å": {"Ir": [2.4, 2.4, 2.44, 2.46, 2.56, 2.56], "Si": [2.71, 2.71]}, "guest's distance from the site, Å": 0.31, "largest move of a host atom, Å": 0.32, "strain energy of the fixed cell, eV": 0.03, "atoms around the guest (x y z from it, Å)": "Ir -1.02 -1.94 1.18; Ir -1.02 1.94 1.18; Ir -0.97 -0.01 -2.40; Ir 1.77 -1.88 0.55; Ir 1.77 1.88 0.55; Ir 1.79 -0.02 -1.96; Si -1.99 1.71 -1.12; Si -2.00 -1.71 -1.11; Si 2.71 0.00 1.88; Si -2.70 0.00 1.94; Si 0.78 -1.69 2.82; Si 0.78 1.69 2.83; Si 0.03 -3.37 -0.39; Si 0.03 3.37 -0.39"}}, "added, as an interstitial": {"solution energy, eV": {"r²SCAN": 2.14, "PBEsol": 2.42, "RPBE": 1.95, "optB86b-vdW": 2.02}, "agreement": "r²SCAN, PBEsol, RPBE and optB86b-vdW put it from 1.95 to 2.42 eV, a spread of 22% of r²SCAN's value.", "in r²SCAN": {"form": "The guest is on a site of Ir, 0.1 Å from its centre. An atom of Ir (2.6 Å from the guest) lies off the sites, 2.24 Å from an atom of Si.", "guest's nearest atoms' distances, Å": {"Ir": [2.63, 2.69, 2.82, 2.82, 2.88, 3.3, 3.3], "Si": [2.65, 2.67, 2.67, 2.86, 2.86, 2.92]}, "guest's Bader charge, e": 1.54, "guest's Bader volume, Å³": 12.6, "guest's moment, μB": 0.0, "relaxation volume, Å³": 25.5, "atoms around the guest (x y z from it, Å)": "Ir -1.02 0.00 2.42; Si -1.97 0.00 -1.77; Si 1.85 1.73 -0.83; Si 1.86 -1.73 -0.83; Ir 2.62 0.00 0.61; Ir 0.00 -1.47 -2.40; Ir 0.00 1.47 -2.41; Si -1.07 2.09 1.63; Si -1.07 -2.09 1.63; Ir -2.84 0.00 0.49; Si 1.28 0.00 2.62; Ir 0.04 3.30 0.04; Ir 0.04 -3.30 0.04", "strain energy of the fixed cell, eV": 0.36}}}, "compared": {"Ir-rich": {"lowest of these sites": {"r²SCAN": "Si site", "PBEsol": "Si site", "RPBE": "Si site", "optB86b-vdW": "Si site"}, "each route's highest saddle over the guest on its lowest site, eV": {"as an interstitial": {"r²SCAN": 3.88, "PBEsol": 3.79, "RPBE": 3.53, "optB86b-vdW": 3.6}, "by Ir vacancies": {"r²SCAN": 5.67, "PBEsol": 5.18, "RPBE": 5.04, "optB86b-vdW": 5.02}}, "lowest of these routes": {"r²SCAN": "as an interstitial", "PBEsol": "as an interstitial", "RPBE": "as an interstitial", "optB86b-vdW": "as an interstitial"}}, "Si-rich": {"lowest of these sites": {"r²SCAN": "Ir site", "PBEsol": "Ir site", "RPBE": "Ir site", "optB86b-vdW": "Ir site"}, "each route's highest saddle over the guest on its lowest site, eV": {"as an interstitial": {"r²SCAN": 4.43, "PBEsol": 4.67, "RPBE": 4.11, "optB86b-vdW": 4.22}, "by Ir vacancies": {"r²SCAN": 3.3, "PBEsol": 3.15, "RPBE": 2.97, "optB86b-vdW": 3.04}}, "lowest of these routes": {"r²SCAN": "by Ir vacancies", "PBEsol": "by Ir vacancies", "RPBE": "by Ir vacancies", "optB86b-vdW": "by Ir vacancies"}}}, "notes_on_the_results": {"doubts": ["The route by Ir vacancies has doubts, which its own record lists."]}, "run_times": ["r²SCAN relaxation of the perfect supercell, in our DFT code (96 atoms): 40 s on 16 vCPUs (AMD EPYC).", "r²SCAN single points at the full cutoff, on the fine mesh with a search for lower electronic states, and on the coarse mesh, in our DFT code, 12 runs (96 to 97 atoms): 23 to 37 s each on one H100.", "single points in PBEsol, RPBE, optB86b-vdW, in our DFT code, 4 runs (96 to 97 atoms): 12 to 43 s each on one H100.", "relaxations of a reference crystal or molecule in each functional, in our DFT code, 8 runs (1 to 8 atoms): 7 to 105 s each on 8 vCPUs (AMD EPYC).", "a search for single sites' forms with the learned potential PET-OMat-S 1.0, which only proposes structures, 2 runs (96 atoms): 52 to 57 s each on 4 vCPUs (AMD EPYC, Intel Xeon).", "r²SCAN relaxations of one site, in our DFT code, 2 runs (96 atoms): 140 to 172 s each on 8 vCPUs (AMD EPYC 9755).", "a search for forms and paths with the learned potential PET-OMat-S 1.0, which only proposes structures, 2 runs (97 atoms): 857 to 1,043 s each on 8 vCPUs (AMD EPYC, Intel Xeon).", "a stretch of the search for the lowest path, which is many r²SCAN relaxations and elastic bands, in our DFT code (97 atoms): 933 s on one H100."]}